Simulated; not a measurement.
{"formula": "La2ScIn2", "space_group": "C2/m", "property": "plasma frequency and Fermi velocity", "method": {"name": "r²SCAN", "program": "The DFT code and BoltzTraP2 26.3.1", "known_error": "In our tests on 28 metals, its plasma frequencies missed the measured ones by 13% in the median and were mostly too high, most of all in the magnets Fe and FeSn, at 1.7 and 2.6 times the measured."}, "notes": ["BoltzTraP2 interpolated the bands from 558 irreducible k-points. The sums over the Fermi surface are at 300 K, without spin–orbit coupling. The plasma frequency is Drude's, unscreened. All electrons are taken to have one mean free path λ, which isn't calculated. Correlations that make electrons heavier are left out.", "These are the figures of the magnetic order that is given, and can change much with that order.", "The remaining notes are on the crystal's structure and ground state.", "r²SCAN can give a metal moments that are too large, or that the real one lacks, and can choose the wrong order."], "caution": "The crystal's structure or ground state is in some doubt; see the notes after the results.", "structure": {"cell": {"a": 12.547, "b": 4.818, "c": 11.797, "beta": 118.58}, "sites": [["La", "4i", 0.0105, 0, 0.1784], ["La", "4i", 0.1861, 0, 0.6008], ["Sc", "4i", 0.2809, 0, 0.1305], ["In", "4i", 0.3665, 0, 0.9312], ["In", "4i", 0.4835, 0, 0.6151]], "relaxed_in": "r²SCAN", "starting_structure": "a calculated one from the Alexandria database"}, "values": {"plasma_frequency_eV": 1.37, "rms_fermi_velocity_1e5_m_per_s": 1.88, "resistivity_times_mean_free_path_1e-16_ohm_m2": 53.3, "lowest_plasma_frequency_eV": 1.03, "highest_plasma_frequency_eV": 1.69, "resistivity_times_mean_free_path_along_best_axis_1e-16_ohm_m2": 34.6, "resistivity_times_mean_free_path_along_worst_axis_1e-16_ohm_m2": 86.8, "spin_polarisation_of_current_percent": 11}, "ground_state": {"method": "r²SCAN", "program": "dft", "energy_above_hull_meV_per_atom": 45, "magnetic_order": "ferromagnetic", "kind_of_order_is_decided_in_this_method": false}, "notes_on_the_results": {"notes": ["The plasma frequency is 1.69 eV along b, 1.30 along [10−1] and 1.03 at 5° from [101], with a root mean square of 1.37.", "The resistivity times λ is 34.6 × 10⁻¹⁶ Ω m² along b, 62.9 at 3° from [10−1] and 86.8 along [101], with a harmonic mean of 53.3.", "The mean plasma frequency is 1.02 eV for the majority spin and 0.91 eV for the minority spin, which add in squares. In these sums the two spins have 0.34 and 0.30 states per eV and atom, with root-mean-square velocities of 1.91 and 1.84 × 10⁵ m/s. With one relaxation time, the current's spin polarisation is 11%, in favour of the majority spin.", "The remaining notes are on the crystal's structure and ground state.", "The magnetic order is undecided, since the lowest states are too close to rank with confidence."]}, "run_times": {"this_property": ["r²SCAN single point with band energies, 5 runs (10 atoms, 300 k-points, spin-polarised): from 46 s (bands at 80 k-points) to 1.7 min (bands at 320 k-points) on 16 vCPUs (AMD EPYC), summing to 6.0 min.", "BoltzTraP2, band interpolation and Boltzmann transport, 3 runs (10 atoms, 17 bands): from 4 s (80 irreducible k-points) to 5 s (558 irreducible k-points) on 4 vCPUs (Intel Xeon), summing to 13 s.", "Together these used 97 vCPU-minutes."]}}